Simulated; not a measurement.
{"formula": "Y8P3SeS4", "space_group": "R-3m", "property": "optical response and colour of a metal", "method": {"name": "r²SCAN", "program": "dft", "known_error": "In our tests on 21 metals, its reflectance near 633 nm missed the measured one by 4 percentage points in the median, but by 19 to 28 in copper, TiN and AuAl₂, and in an earlier test by 38 in VN."}, "notes": ["The spectrum is that of independent particles, without local fields or spin–orbit coupling. The free electrons' damping isn't calculated, but taken as 0.1 eV. The transitions between bands are smeared by 0.1 eV, and their lifetimes, which would smooth peaks and dips, are left out.", "A reflectance is a flat surface's at normal incidence, and the colour is that of its mirror reflection in daylight. They and ε are means over polarisations. The film is free-standing and has that mean ε, and the sunlight is AM1.5G. The sphere is far smaller than the wavelength, and a value for a range is a mean over photon energy. The dip is the lowest clear local minimum from 390 to 750 nm, and its place is only rough.", "The lowest plasmon is taken as the first energy at which ε₁ rises through zero with an ε₂ under 2, or under 5 if that zero is sharp. The strongest peak of energy loss can lie far higher."], "values": {"unscreened_plasma_energy_of_free_electrons_eV": 4.34, "least_unscreened_plasma_energy_over_polarisations_eV": 4.28, "polarisation_of_plasmon_and_onset": "none, as they are those of the mean ε", "lowest_plasmon_eV": 2.08, "interband_onset_eV": null, "width_of_clear_window_above_plasmon_eV": 0.26, "reflectance_percent": {"450 nm": 17, "550 nm": 5, "633 nm": 47, "650 nm": 56}, "permittivity_at_633_nm": {"ε1": -1.3, "ε2": 1.2}, "dip_in_reflectance": {"wavelength_nm": 560, "reflectance_percent": 5}, "interband_ε2": {"0.5 eV": 41, "0.75 eV": 14, "1 eV": 5.5, "1.25 eV": 2.5, "1.5 eV": 1.5, "2 eV": 0.94, "3 eV": 3.5, "5 eV": 6.4}, "plasmonic_quality_−ε1/ε2_at_633_nm": 1.0, "colour_CIELAB": {"L*": 43, "a*": 47, "b*": -9, "C*": 47}, "sunlight_absorbed_by_an_opaque_piece_percent": 42, "daylight_through_a_10_nm_film_percent": 87, "width_of_hyperbolic_range_eV": 0.0, "absorption_of_a_small_sphere_in_water_um2_per_um3": {"400 to 700 nm": 23, "700 to 1350 nm": 21}, "mean_interband_ε2_from_800_to_2500_nm": 9.8}, "structure": {"cell": {"a": 7.96, "c": 19.404}, "sites": [["Y", "6c", 0, 0, 0.2469], ["Y", "18h", 0.1606, 0.8394, 0.0841], ["P", "9d", 0.5, 0, 0.5], ["Se", "3b", 0, 0, 0.5], ["S", "3a", 0, 0, 0], ["S", "9e", 0.5, 0, 0]], "relaxed_in": "r²SCAN", "starting_structure": "a calculated one from the Alexandria database"}, "ground_state": {"method": "r²SCAN", "program": "dft", "energy_above_hull_meV_per_atom": 8, "magnetic_order": "none"}, "notes_on_the_results": {"notes": ["The free electrons' plasma energy is 4.34 eV (4.3 across c and 4.5 along c). With the transitions between bands, the lowest plasmon lies at 2.08 eV, where the mean ε₁ rises through zero and ε₂, with the free electrons' part, is 1.1. By axis, the lowest plasmons are: 2.08 eV across c and 2.10 eV along c.", "Up to 8 eV, the mean ε₂ of the transitions between bands has a local peak of 7.7 at 6.2 eV. It is already over 1 at 0.3 eV, the lowest energy that is looked at, so no onset is given. But it falls under 1 higher up. Counting only energies below 5 eV, it stays there longest from 1.91 eV, and that stretch ends at 2.34 eV. It stays under 1 from the plasmon up to 2.34 eV, which is a clear window of 0.26 eV.", "At 633 nm, depending on the polarisation, it reflects 45% across c and 52% along c, a contrast of 8 points by the unrounded values.", "Between 0.5 and 5 eV, a small sphere of it in water absorbs with its most prominent peak at 1.78 eV, where its cross-section for each volume is 133 μm² per μm³ and ε is −3.4 + 1.2i. The sphere's plasmon needs ε₁ near −3.5 and a small ε₂.", "From 7.04 eV to 7.56 eV, ε₁ is negative for one polarisation and positive for another. But to count as hyperbolic it has to be larger in size than ε₂ in both, and no such range is 0.05 eV wide. Within that stretch it comes nearest at 7.33 eV, where ε is −0.65 + 6.8i across c and 0.65 + 7.0i along c."]}, "run_times": {"this_property": ["r²SCAN single point with independent-particle optics (16 atoms, 6×6×6 k-mesh, 213 bands, k·p interpolation between the k-points): 2.4 min on 4 vCPUs (AMD EPYC)."]}}